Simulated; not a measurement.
{"formula": "Mg2SiSe4", "space_group": "Pnma", "property": "large polarons", "method": {"name": "r²SCAN, by Fröhlich's model and Feynman's solution of it, from the band masses, the Born charges and the vibrations at Γ", "program": "dft", "known_error": "In our tests on six simple semiconductors and halides, the electrons' coupling lay within 20% of the value that follows from measurements in five (listed by Devreese, arXiv:cond-mat/0004497) and was half of it in CuCl (whose measured phonon we took from memory), and holes, edges of d or f bands and compounds of Pb, Bi or Po weren't tested."}, "notes": ["Spin–orbit coupling is left out. Where an edge is made of the levels of Se, other than s levels, it can change that carrier's mass severalfold, and the other values change with the mass.", "Masses are in electron masses, at the polar phonons' energy from each band edge, and α is the Fröhlich coupling. The model leaves out short-range forces, which can trap a carrier whatever its α.", "The remaining notes are on the crystal's structure and ground state.", "The gap in r²SCAN is typically 20 to 30% too narrow, by our tests."], "structure": {"cell": {"a": 13.405, "b": 7.831, "c": 6.254}, "sites": [["Mg", "4a", 0, 0, 0], ["Mg", "4c", 0.2318, 0.25, 0.4939], ["Si", "4c", 0.4111, 0.25, 0.9045], ["Se", "4c", 0.0677, 0.25, 0.7431], ["Se", "4c", 0.4076, 0.25, 0.2646], ["Se", "8d", 0.1673, 0.5212, 0.2491]], "relaxed_in": "r²SCAN", "starting_structure": "a calculated one from the Materials Project"}, "values": {"electron_frohlich_coupling": 1.13, "electron_polaron_binding_meV": 43, "electron_polaron_mass_m_e": 0.56, "hole_frohlich_coupling": 1.51, "hole_polaron_binding_meV": 57, "hole_polaron_mass_m_e": 1.1, "mean_longitudinal_polar_phonon_meV": 37}, "ground_state": {"method": "r²SCAN", "program": "dft", "energy_above_hull_meV_per_atom": 0, "magnetic_order": "none"}, "notes_on_the_results": {"notes": ["ε∞ is 5.48 and ε₀ is 10.1, and 1/ε∞ − 1/ε₀, as a mean over directions, is 0.0834. The longitudinal polar modes that screen most lie between 27 and 57 meV.", "Electrons, at Γ: the conductivity mass is 0.44, and α uses ⟨√m⟩² = 0.50. Summed over the polar modes, α is 1.13, and with a mean phonon of 37 meV the length √(ħ/2mω) is 14.4 Å. The polaron is bound by 42.7 meV, and its mass is 0.56. With the band's anisotropy, the coupling is taken to add to the polaron's mass as α = 1.31 would in a round band. By direction and band, the masses run from about 0.30 to 1.5 or more, so one mass stands for them only roughly.", "Holes, at Γ: the conductivity mass is 0.83, and α uses ⟨√m⟩² = 0.87. Summed over the polar modes, α is 1.51, and with a mean phonon of 37 meV the length √(ħ/2mω) is 10.9 Å. The polaron is bound by 56.8 meV, and its mass is 1.1."]}, "run_times": {"this_property": ["r²SCAN DFPT Γ-point phonons, permittivity and Born charges with their ground state (28 atoms, 24 k-points, further k-points of its own for the field's response): 3.7 min on 16 vCPUs (AMD EPYC).", "r²SCAN single point with band energies (28 atoms, 18 k-points, bands at 56 k-points): 26 s on 16 vCPUs (AMD EPYC).", "Together these used 66 vCPU-minutes."]}}